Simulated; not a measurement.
{"formula": "CaSc2TiO6", "space_group": "R3", "property": "point defect", "of": {"defect": "Mg on Sc's site", "site": ["Sc", "3a", 0, 0, 0.7236]}, "method": {"name": "HSE06 supercell at one k-point, with the atoms held where r²SCAN left them after a search in PBEsol, and corrected for its size", "program": "VASP 6.6.1, with our DFT code for the band gap and the permittivities, and pydefect 0.10.1 for the correction"}, "notes": ["This Mg has no valence electron left to give once the defect's charge is −1, so at +1 the further holes are on the host's atoms. Only the nearest neighbours are listed, so longer bonds may be left out.", "In such a compound of Ti, HSE06's gap may be too wide as well as too narrow, and the levels' depths err with it.", "The remaining notes are on the crystal's structure and ground state.", "In a wide-gap oxide of Ti, V, Nb, Ta, Mo or W, the gap in r²SCAN is typically 0 to 15% below the measured edge of absorption, by our tests."], "caution": "Some of these results are doubtful; see the notes after them.", "structure": {"cell": {"a": 5.356, "c": 14.302}, "sites": [["Ca", "3a", 0, 0, 0], ["Sc", "3a", 0, 0, 0.2195], ["Sc", "3a", 0, 0, 0.7236], ["Ti", "3a", 0, 0, 0.5177], ["O", "9b", 0.0182, 0.3345, 0.1246], ["O", "9b", 0.0786, 0.7088, 0.2828]], "relaxed_in": "r²SCAN", "starting_structure": "a calculated one from the Alexandria database"}, "values": {"host_band_gap_eV": 5.21, "stable_charges": null, "transition_levels": [{"charges": "+1/-1", "above_valence_band_eV": null, "below_conduction_band_eV": null}]}, "ground_state": {"method": "r²SCAN", "program": "our DFT code", "energy_above_hull_meV_per_atom": 74, "magnetic_order": "none"}, "notes_on_the_results": {"notes": ["Charges from +3 to −1 were calculated, in a supercell of 60 atoms whose images lie 9.5 Å apart. There, at one mean-value k-point, away from Γ, VASP relaxed 15 defect structures with PBEsol, and then, with r²SCAN, the best at each charge that the defect held. A relaxation stops, often at its first step in the second functional, once it is predicted to gain under 4 meV more in the first or 8 meV in the second, and that gain is counted. One that runs out of steps may have up to 50 meV left. The size correction (after Kumagai and Oba) uses a static permittivity of 21 to 22 by axis. Of two sites it is on the one that is lowest at a charge of −1, by 0.20 eV in PBEsol. Its other charges were started only there, and on another site its levels may differ.", "VASP then ran HSE06 on four of the defect's structures and on the perfect cell, with the atoms held. Those are the states that were stable in r²SCAN or might become so, and the hybrid hasn't tested any other charge. The valence-band top is the perfect cell's highest level, moved by r²SCAN's step from its k-point to the true top, and the gap of 5.2 eV is HSE06's by our DFT code.", "The study in r²SCAN has these doubts. At a charge of +2 the last hole lies on the host, is repelled by the defect, and is bound by less than the valence-band top moves from r²SCAN to HSE06, so that charge isn't counted. At a charge of +1, but for the move of the valence-band top to HSE06's, holes are bound hardly more deeply than in the perfect crystal, if at all, and may lie on the host. So that charge isn't counted. Whether a charge more positive than −1 is stable isn't known, since that turns on an energy that this method can't give. The hybrid ran only on its structures, so a level beside a charge of +1 isn't settled here either.", "A charge of +2 isn't counted, since in r²SCAN the last carrier at +2 lies on the host, and is repelled by the defect.", "As the Fermi level rises through the gap, the defect's charge seems to go from +2 to +1, then −1. (+2/+1) isn't settled, and came out 0.50 eV above the valence-band top and 4.71 eV below the conduction-band bottom. (+1/−1) isn't settled, and came out 1.18 eV above the valence-band top and 4.03 eV below the conduction-band bottom. It takes more than one electron at once (negative U), and there the charge 0 lies 0.34 eV higher.", "Counting from the valence-band top, the study from r²SCAN's energies, in the same gap, has (+2/+1) at 0.59 eV; (+1/−1) at 1.02 eV. Not all of that study's levels are settled.", "At a charge of −1, it has 6 O at 2.11 to 2.16 Å, where Sc had 6 O at 2.11 to 2.14 Å. At a charge of +1, it has 6 O at 2.00 to 2.18 Å, where Sc had 6 O at 2.11 to 2.14 Å, and one O atom has moved 0.9 Å off its site, and two O have formed a bond of 1.51 Å. At a charge of +2, with one unpaired electron and 81% of the atoms' spin on two O, it has 6 O at 1.96 to 2.15 Å, where Sc had 6 O at 2.11 to 2.14 Å, and one O atom has moved 1.1 Å off its site, and two O have formed a bond of 1.39 Å.", "At a charge of +2, HSE06 leaves a force of 1.8 eV/Å, net of any in the perfect cell, on an atom, so that state might gain up to some tenths of an eV by relaxing."], "on_the_method": {"known_error": "Only two deep acceptors' levels were checked, which were 0.06 and 0.13 eV deeper than measured."}}, "run_times": {"this_property": ["Our DFT code, r²SCAN single point (10 atoms, 98 k-points): 8 s on 4 vCPUs (Intel Xeon).", "Our DFT code, HSE06 single point with band energies (10 atoms, 50 k-points, bands at 3 k-points): 33 s on 16 vCPUs (AMD EPYC).", "Our DFT code, r²SCAN single point with band energies (10 atoms, 196 k-points, bands at 4 k-points): 16 s on 4 vCPUs (AMD EPYC).", "Our DFT code, r²SCAN DFPT Γ-point phonons, permittivity and Born charges with their ground state (10 atoms, 98 k-points, further k-points of its own for the field's response): 20 s on 16 vCPUs (AMD EPYC).", "pydefect, finite-size charge corrections, 18 runs: 2 to 3 s each on 4 vCPUs (AMD EPYC), summing to 38 s.", "Its runs, timed or not, include those on the perfect crystal, and the semilocal search for the defect's structures."]}}